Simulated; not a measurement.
{"formula": "RbNa2Ge2Br7", "space_group": "Imm2", "property": "effective masses", "method": {"name": "r²SCAN+rVV10 without spin–orbit coupling or phonons, as the bare bands' conductivity masses, averaged over each edge's carriers at 300 K", "program": "The DFT code and BoltzTraP2 26.3.1", "known_error": "In our tests against HSE06 with spin–orbit coupling, r²SCAN's mean masses were 8% off for the electrons of 12 semiconductors and 13% off for the holes of nine, which were mostly too light."}, "notes": ["A carrier's mass is the harmonic mean over directions.", "The distance to the next band is the least at one k-point, among the states within 0.1 eV of the edge.", "Values are capped at 50 mₑ. A heavier mass is only rough, and the interpolation's noise can make it far too light.", "Coordinates of k are in the reciprocal axes of the conventional cell.", "The remaining notes are on the crystal's structure and ground state.", "The gap of a halide in r²SCAN+rVV10 is typically 25 to 35% too narrow, by our tests."], "values": {"electron_mass_mₑ": 0.22, "electron_masses_by_direction_mₑ": {"along a": 0.079, "along c": 1.2, "along b": "over 50"}, "electron_density_of_states_mass_mₑ": 1.1, "effective_density_of_conduction_states_at_300_K_per_cm3": 2.9e+19, "conduction_bottom_at": "zone-boundary point k = (0.5, 0, 0.5)", "distance_to_the_next_conduction_band_eV": 0.3, "hole_mass_mₑ": 0.29, "hole_masses_by_direction_mₑ": {"along a": 0.13, "along c": 0.36, "along b": "over 50"}, "hole_density_of_states_mass_mₑ": 0.85, "effective_density_of_valence_states_at_300_K_per_cm3": 2e+19, "valence_top_at": "zone-boundary point k = (0.5, 0, 0.5)", "distance_to_the_next_valence_band_eV": 0.49}, "structure": {"cell": {"a": 5.624, "b": 22.274, "c": 5.771}, "sites": [["Rb", "2a", 0, 0, 0], ["Na", "4d", 0, 0.2506, 0.5044], ["Ge", "4d", 0, 0.3802, 1.0165], ["Br", "2b", 0, 0.5, 0.9551], ["Br", "4d", 0, 0.1171, 0.4881], ["Br", "4d", 0, 0.2522, 1.005], ["Br", "4d", 0, 0.386, 0.4511]], "relaxed_in": "r²SCAN+rVV10", "starting_structure": "a calculated one from the Alexandria database"}, "ground_state": {"method": "r²SCAN+rVV10", "program": "dft", "energy_above_hull_meV_per_atom": 24, "magnetic_order": "none"}, "notes_on_the_results": {"notes": ["Electrons, whose edge lies at the zone-boundary point k = (0.5, 0, 0.5): 0.079 mₑ along a, 1.25 along c and 1800 along b, with a harmonic mean of 0.22. Their density-of-states mass, with all bands and valleys, is 1.09 mₑ. At the edge's own wavevector, the next band lies 0.33 eV higher. Among the states within 0.1 eV of the edge, that vertical distance falls to about 0.30 eV.", "Holes, whose edge lies at the zone-boundary point k = (0.5, 0, 0.5): 0.13 mₑ along a, 0.36 along c and 2200 along b, with a harmonic mean of 0.29. Their density-of-states mass, with all bands and valleys, is 0.85 mₑ. At the edge's own wavevector, the next band lies 0.50 eV lower. Among the states within 0.1 eV of the edge, that vertical distance falls to about 0.49 eV."]}, "run_times": {"this_property": ["r²SCAN+rVV10 single point with band energies, 6 runs (12 atoms, 25 k-points): from 5 s (bands at 34 k-points) to 27 s (bands at 320 k-points) on 16 vCPUs, summing to 99 s.", "BoltzTraP2, band interpolation and Boltzmann transport (12 atoms, 4 bands, 622 irreducible k-points): 16 s on 4 vCPUs (AMD EPYC).", "Together these used 27 vCPU-minutes."]}}